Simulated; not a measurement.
{"formula": "CsAgPS3", "space_group": "C2/m", "property": "spin–orbit splittings at the band edges", "method": {"name": "r²SCAN with spin–orbit coupling", "program": "dft", "known_error": "In our tests on 11 semiconductors with no atom heavier than tellurium, r²SCAN's split-off energies were typically 5% under the measured ones (in Carrier and Wei, arXiv:cond-mat/0403409), while its gaps are usually too narrow, and its spin splittings have had only one test against measurement (Sakano et al., arXiv:1205.3005)."}, "notes": ["The bands, and so the gap, were made self-consistent with spin–orbit coupling, with no atom moved.", "The crystal has an inversion, which with time reversal keeps every level twofold, so no band's spins are split.", "Coordinates of k are in the reciprocal axes of the conventional cell.", "The remaining notes are on the crystal's structure and ground state.", "r²SCAN+rVV10 puts Cu's and Ag's filled d levels too high, so such a compound's gap is typically 0.6 to 1.1 eV too narrow, and can close."], "structure": {"cell": {"a": 12.477, "b": 7.081, "c": 7.942, "beta": 110.84}, "sites": [["Cs", "4i", 0.197, 0, 0.7226], ["Ag", "4g", 0, 0.2532, 0], ["P", "4i", 0.4792, 0, 0.3488], ["S", "4i", 0.3105, 0, 0.2185], ["S", "8j", 0.062, 0.2584, 0.317]], "relaxed_in": "r²SCAN+rVV10", "starting_structure": "a calculated one from the Open Quantum Materials Database"}, "values": {"r²SCAN_gap_without_the_coupling_eV": 2.26, "r²SCAN_gap_with_the_coupling_eV": 2.25, "valence_top_at": "zone-boundary point k = (0, 0, 0.5)", "conduction_bottom_at": "near k = (0.25, 0, −0.52)", "valence_spin_splitting_meV": 0, "valence_spin_splitting_coefficient_α_eV_Å": 0, "conduction_spin_splitting_meV": 0, "conduction_spin_splitting_coefficient_α_eV_Å": 0}, "ground_state": {"method": "r²SCAN+rVV10", "program": "dft", "energy_above_hull_meV_per_atom": 27, "magnetic_order": "none"}, "notes_on_the_results": {"notes": ["Without the coupling, neither edge is a threefold level that lies clear of the other bands, so no split-off energy is given.", "The remaining notes are on the crystal's structure and ground state.", "The crystal lies 27 meV per atom above another structure of this formula, one built by analogy with a form of CsCuPS₃, in space group P2_1/c."]}, "run_times": {"this_property": ["r²SCAN single point, 2 runs (12 atoms): 5 s (30 k-points) and 13 s (135 k-points) on 4 vCPUs (AMD EPYC).", "r²SCAN single point with band energies (12 atoms, 30 k-points, bands at 75 k-points): 8 s on 16 vCPUs (AMD EPYC).", "r²SCAN single point with band energies, 2 runs (12 atoms, 30 k-points): 12 s (bands at 22 k-points) and 15 s (bands at 28 k-points) on 4 vCPUs (AMD EPYC).", "r²SCAN+SOC single point with band energies (12 atoms, 30 k-points, with a search for the band edges over many further k-points): 18 s on 16 vCPUs (AMD EPYC).", "Together these used 9.9 vCPU-minutes."]}}